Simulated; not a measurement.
{"formula": "Sc6CuGa5", "space_group": "Cmmm", "property": "orbital make-up of the electronic states", "method": {"name": "r²SCAN, with Löwdin's projections of the states", "program": "our DFT code", "known_error": "In our tests on 61 crystals, our DFT code and VASP agreed within 0.05 eV on a centre and 1 point on a share nine times in ten, but another choice of orbitals often changes a share by 10 to 60% of itself, and typically moves a centre by 0.1 eV, or by 0.3 for an early metal's d and 0.7 for a metal's p."}, "notes": ["Our DFT code projects the states on free atoms' orbitals, made orthogonal by Löwdin's method, and our own script averages over energy, so counts and shares are approximate.", "A shell's centre is the mean energy of the middle 80% of its filled states, over all its element's atoms, and its marks are the means around their 10% and 90% points. Its count includes its share of the bonds, so a formally empty shell has one too.", "Energies are from the Fermi level, and states are counted down to −12 eV, or −17 for Sc 3d, Ga 4s and Ga 4p. A shell may have gaps between its marks, so its centre is a mean and needn't be a level. Weight in a distant band can pull a mark far out, and the centre too.", "Densities of states are of both spins, and are converged to about 5%, except beside narrow peaks and in dips. Those at the Fermi level are averaged over about 0.1 eV, so beside a steep edge they take in its tail.", "The rest of the states lies in shells that aren't named, such as most elements' outer s, or in no orbital, as between the atoms. Most metals' empty p shells aren't projected on, so their neighbours' counts and shares take in part of that weight.", "The d shell of Sc is wide enough to take in part of the neighbours' states, so its weight in the filled states and at the Fermi level can be too high."], "structure": {"cell": {"a": 4.71, "b": 14.143, "c": 6.626}, "sites": [["Sc", "4k", 0, 0, 0.2474], ["Sc", "8n", 0, 0.3347, 0.2465], ["Cu", "2b", 0.5, 0, 0], ["Ga", "2c", 0.5, 0, 0.5], ["Ga", "4i", 0, 0.1622, 0], ["Ga", "4j", 0, 0.1674, 0.5]], "relaxed_in": "r²SCAN", "starting_structure": "a calculated one from the Alexandria database"}, "values": {"filled_shells": {"Sc 3d": {"electrons_per_atom": 1.9, "centre_eV": -1.9, "lower_mark_eV": -5.5, "upper_mark_eV": -0.2}, "Cu 3d": {"electrons_per_atom": 9.7, "centre_eV": -3.12, "lower_mark_eV": -3.4, "upper_mark_eV": -2.4}, "Ga 4s": {"electrons_per_atom": 1.2, "centre_eV": -6.69, "lower_mark_eV": -8.4, "upper_mark_eV": -3.5}, "Ga 4p": {"electrons_per_atom": 2.5, "centre_eV": -2.53, "lower_mark_eV": -5.9, "upper_mark_eV": -0.8}}, "states_at_the_fermi_level_per_eV_per_atom": 0.53, "mean_states_per_eV_per_atom_in_ranges_from_the_fermi_level": {"−1.5 to 0 eV": 0.52, "−0.3 to 0 eV": 0.58, "0 to 0.3 eV": 0.49, "0 to 1.5 eV": 0.96}, "shares_at_the_fermi_level_percent": {"Sc 3d": 77, "Ga 4p": 13, "Cu 3d": 3, "Ga 4s": 2, "the rest": 5}, "states_at_the_fermi_level_per_eV_per_atom_of_its_element": {"Sc 3d": 0.82, "Cu 3d": 0.17, "Ga 4s": 0.022, "Ga 4p": 0.16}}, "ground_state": {"method": "r²SCAN", "program": "our DFT code", "energy_above_hull_meV_per_atom": 43, "magnetic_order": "none"}, "notes_on_the_results": {"notes": ["Within 1.5 eV of the Fermi level the density of states, per eV and atom and averaged over about 0.1 eV, is highest (1.44) at +0.95 eV. Within 1.5 eV of the Fermi level it is lowest (0.38) at +0.45 eV."]}, "run_times": {"this_property": ["Our DFT code, r²SCAN single point with density of states (12 atoms, 384 k-points, 2,250-point k-mesh for the density of states): 35 s on 16 vCPUs (AMD EPYC)."]}}